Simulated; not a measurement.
{"material": "amorphous SiO₂/largely crystalline HfO₂ with an oxide layer of 50% Ac and 50% Hg", "family": "dipole layers between amorphous silica and largely crystalline hafnia", "design": {"dopant": "Hg", "codopant": "Ac", "share": 50}, "added_cations_1e14_per_cm2": {"Ac": 3.63, "Hg": 3.63}, "method": "Learned potentials made this structure. NEP89 quenched the two films, and PET-MAD relaxed them, and then, with every mass set to 25 u, melted the middle of the stack at 5000 K, held it at 3200 K for 4.5 ps, cooled it to 1400 K in 9 ps and then to 100 K, and relaxed it. r²SCAN at 500 eV (PAW, Γ point, dipole correction) then relaxed it for up to 12 steps, towards 0.12 eV/Å. Atoms tagged 0 stayed where the potentials put them, and those tagged 2 moved as one body. The undoped stacks' and crystalline oxides' values were calculated beforehand in the DFT code, with the same PAW files. A threshold shift is the vacuum step of a blank, which is the same stack with a layer of HfO₂, less this stack's.", "check_against_measurements": "This method missed its check: for six elements, differences between mean shifts were 0.32 V off, where 0.25 was allowed and predicting no change gives 0.44. That supports a large change's direction, and not its size. The other quantities are unchecked. No measured shift was compared for Ac. No measured shift was compared for Hg.", "limits": "There is no silicon channel, gate metal or fixed charge, and the layer was put at the interface by hand. The potentials have no explicit long-range electrostatics. PET-MAD's energies favour large dipoles more than r²SCAN's do, so it probably exaggerates differences between layers. The slab's free faces can set its gap. The melt's height is fixed by an assumed volume for each oxide, which the added thickness mostly repeats.", "note": "This is one small glass. Its step scatters from glass to glass by 0.6 to 1.2 V, depending on the layer, so only the mean of many is a prediction. A state's shares are as the DFT code divides it among the atoms, and another division would give other shares.", "zero_of_the_shifts": "The blank only adds HfO₂ to HfO₂, which should shift nothing, yet its vacuum step lies 0.26 ± 0.05 V from that of the stack with no layer, for an unknown cause. So the zero of these shifts is unsure by about that much, and those from the blank were mostly more negative than the measured ones.", "left_out_of_the_mean_because": "the gap was under 0.2 eV", "r2SCAN": {"vacuum_step_hafnia_less_silica_eV": -1.154, "slab_gap_eV": 0.062, "highest_filled_state_shares": {"O": 0.93, "Si": 0.0, "Hf": 0.04, "Ac": 0.0, "Hg": 0.02}, "lowest_empty_state_shares": {"O": 0.89, "Si": 0.0, "Hf": 0.02, "Ac": 0.01, "Hg": 0.08}, "threshold_shift_V": -0.671, "largest_force_left_eV_per_angstrom": 0.238, "dopants": {"Ac": {"effective_coordination_number": 6.47, "oxygen_bond_angstrom": 2.614, "share_of_its_oxygens_on_Si": 0.37, "share_of_its_oxygens_on_Hf": 0.78}, "Hg": {"effective_coordination_number": 5.54, "oxygen_bond_angstrom": 2.532, "share_of_its_oxygens_on_Si": 0.8, "share_of_its_oxygens_on_Hf": 0.32}}, "Si_O_Si_bridges": 41, "oxygens_on_one_Si": 14, "O_O_bonds": 0}, "structure_from_the_learned_potentials": {"cell_angstrom": [10.5, 10.5, 29.0], "elements": "O Si O O O O O O Si Si O O O Si O O O Si O O Si O O O Si Si O Si Si Si Si O O O O O O Si Si O Si O Si O O O O O Si Si O O O Si O O O Si O O Si O Si O O Si Si O O O O O Hf O O O Hf O O O O O O O O O Hf O Hf O O O O O O O Hf O O O O O Hf O Hf O O O Hf O Hf Hf Hf O O O Hf O Hf Hf O O O Hf Hf O Hf O Hf O O Hf O O O Hf O Hf Hf Hf O Hf O O O Ac Hg O Ac Hg Hg Ac O O Ac O O O O O O Hg", "tags": "110000110001111101010001101100011000100010010101110001001001010101101000212111222211222212122122111221111212222212121111211221222122111112122111111111111111111111", "positions_angstrom": [[9.065, 6.356, 15.207], [0.836, 1.274, 9.338], [7.84, 9.416, 5.658], [8.157, 5.403, 7.448], [1.144, 0.239, 5.905], [3.814, 4.537, 5.646], [9.745, 8.623, 10.188], [6.987, 0.904, 9.608], [5.002, 1.686, 6.181], [2.759, 5.348, 6.608], [5.724, 2.92, 5.435], [2.233, 0.849, 10.22], [7.125, 8.917, 10.375], [8.489, 8.452, 11.243], [6.94, 4.737, 11.542], [5.248, 6.624, 12.526], [7.448, 3.324, 8.956], [8.427, 5.282, 11.276], [1.737, 1.59, 8.027], [8.762, 9.14, 12.656], [8.158, 5.497, 5.82], [0.932, 2.723, 5.707], [3.029, 6.828, 6.027], [9.116, 5.054, 9.827], [6.513, 3.557, 15.574], [9.995, 9.21, 8.711], [8.448, 6.847, 11.6], [1.964, 6.124, 15.259], [6.322, 9.556, 6.224], [4.019, 7.942, 6.642], [8.679, 4.283, 8.498], [5.124, 5.657, 10.039], [9.503, 4.391, 12.213], [1.177, 5.092, 6.507], [6.14, 9.698, 7.842], [0.122, 8.522, 5.662], [0.342, 0.005, 15.828], [4.744, 5.787, 8.504], [5.435, 4.437, 5.889], [9.903, 0.354, 8.76], [5.364, 5.237, 11.627], [5.652, 0.36, 5.564], [0.051, 3.935, 6.285], [4.713, 10.219, 10.058], [9.838, 3.474, 7.68], [4.838, 2.348, 10.029], [8.956, 8.503, 7.698], [7.49, 4.157, 14.458], [10.221, 2.754, 11.785], [6.211, 2.233, 9.094], [4.578, 7.365, 8.079], [5.369, 8.294, 5.811], [9.338, 4.465, 5.331], [4.564, 6.938, 13.97], [8.583, 6.984, 5.42], [2.973, 9.179, 6.552], [0.168, 2.483, 10.21], [1.333, 9.26, 6.509], [5.412, 1.902, 7.726], [4.375, 4.172, 12.242], [9.041, 8.372, 6.076], [5.586, 6.706, 15.217], [1.845, 1.586, 6.408], [4.774, 1.619, 17.729], [5.596, 4.886, 7.452], [3.865, 1.082, 10.533], [6.244, 9.963, 9.469], [3.397, 1.702, 5.998], [3.897, 1.294, 12.153], [3.217, 5.222, 8.191], [0.969, 8.95, 8.066], [6.674, 5.241, 5.191], [6.537, 7.62, 23.383], [0.981, 2.785, 12.718], [10.493, 5.881, 23.756], [1.081, 9.084, 19.149], [7.97, 9.986, 18.561], [9.676, 2.368, 20.215], [2.435, 9.378, 23.804], [5.24, 9.369, 23.753], [2.754, 4.122, 21.98], [0.034, 4.133, 21.793], [3.209, 6.002, 14.148], [4.265, 4.317, 18.246], [2.436, 5.872, 23.797], [8.009, 0.623, 21.992], [6.535, 0.621, 23.38], [7.681, 9.374, 23.809], [10.372, 4.163, 19.534], [0.04, 0.624, 21.796], [6.767, 4.37, 17.018], [10.486, 2.385, 23.747], [2.759, 0.622, 21.988], [6.199, 6.387, 18.409], [5.29, 7.614, 21.795], [8.012, 7.627, 21.999], [5.648, 0.332, 16.156], [4.936, 3.985, 15.417], [1.856, 3.858, 19.229], [5.283, 4.119, 21.787], [2.429, 2.377, 23.798], [2.739, 5.458, 16.563], [5.091, 0.404, 19.491], [9.281, 9.516, 20.207], [0.079, 1.911, 16.623], [0.042, 7.638, 21.804], [3.908, 6.172, 20.195], [8.006, 4.128, 21.986], [3.874, 5.872, 22.27], [7.677, 2.374, 23.798], [9.124, 5.877, 22.283], [1.286, 4.126, 23.376], [2.697, 5.687, 18.695], [5.289, 0.616, 21.792], [1.836, 1.064, 18.574], [5.239, 5.865, 23.748], [5.073, 7.815, 19.435], [1.972, 2.572, 16.4], [10.217, 7.686, 19.597], [9.475, 4.544, 14.378], [5.234, 2.372, 23.745], [0.813, 6.206, 18.823], [6.543, 9.174, 19.742], [1.292, 7.627, 23.386], [1.286, 0.626, 23.381], [9.182, 5.787, 20.137], [3.875, 9.373, 22.275], [7.682, 5.87, 23.807], [9.119, 2.378, 22.273], [0.957, 5.022, 14.643], [10.491, 9.385, 23.767], [3.87, 2.373, 22.269], [4.178, 2.204, 20.094], [9.74, 2.753, 15.099], [6.949, 1.206, 19.172], [0.315, 0.449, 19.704], [9.826, 3.56, 17.774], [6.532, 4.122, 23.375], [3.075, 2.584, 18.094], [9.128, 9.378, 22.287], [2.76, 7.625, 21.991], [5.009, 5.68, 16.801], [6.707, 1.998, 15.815], [9.022, 8.1, 18.052], [7.471, 9.8, 16.657], [6.331, 3.584, 19.399], [7.629, 0.969, 13.21], [3.963, 8.402, 14.244], [9.161, 8.857, 15.087], [8.206, 6.196, 17.219], [1.7, 6.239, 10.813], [3.008, 3.151, 13.89], [9.623, 0.678, 18.13], [4.921, 9.636, 17.792], [2.431, 9.417, 16.782], [8.931, 1.844, 11.98], [3.794, 0.44, 15.441], [1.358, 7.579, 15.566], [6.371, 10.302, 14.24], [3.904, 9.361, 20.189], [3.83, 7.232, 17.847], [4.142, 10.054, 13.152]]}, "structure_after_r2SCAN": {"cell_angstrom": [10.5, 10.5, 29.0], "elements": "O Si O O O O O O Si Si O O O Si O O O Si O O Si O O O Si Si O Si Si Si Si O O O O O O Si Si O Si O Si O O O O O Si Si O O O Si O O O Si O O Si O Si O O Si Si O O O O O Hf O O O Hf O O O O O O O O O Hf O Hf O O O O O O O Hf O O O O O Hf O Hf O O O Hf O Hf Hf Hf O O O Hf O Hf Hf O O O Hf Hf O Hf O Hf O O Hf O O O Hf O Hf Hf Hf O Hf O O O Ac Hg O Ac Hg Hg Ac O O Ac O O O O O O Hg", "tags": "110000110001111101010001101100011000100010010101110001001001010101101000212111222211222212122122111221111212222212121111211221222122111112122111111111111111111111", "positions_angstrom": [[9.485, 5.893, 14.939], [0.861, 1.215, 9.312], [7.84, 9.416, 5.658], [8.157, 5.403, 7.448], [1.144, 0.239, 5.905], [3.814, 4.537, 5.646], [9.789, 8.598, 10.176], [6.991, 0.878, 9.609], [5.002, 1.686, 6.181], [2.759, 5.348, 6.608], [5.724, 2.92, 5.435], [2.238, 0.706, 10.178], [7.18, 8.897, 10.38], [8.544, 8.411, 11.232], [7.007, 4.701, 11.506], [5.351, 6.597, 12.469], [7.448, 3.324, 8.956], [8.483, 5.26, 11.254], [1.737, 1.59, 8.027], [8.89, 9.095, 12.634], [8.158, 5.497, 5.82], [0.932, 2.723, 5.707], [3.029, 6.828, 6.027], [9.145, 5.087, 9.787], [6.908, 3.189, 15.403], [9.995, 9.21, 8.711], [8.501, 6.818, 11.598], [2.261, 5.776, 15.305], [6.322, 9.556, 6.224], [4.019, 7.942, 6.642], [8.679, 4.283, 8.498], [5.179, 5.664, 10.015], [9.562, 4.304, 12.075], [1.177, 5.092, 6.507], [6.14, 9.698, 7.842], [0.122, 8.522, 5.662], [0.947, -0.401, 15.758], [4.744, 5.787, 8.504], [5.435, 4.437, 5.889], [9.903, 0.354, 8.76], [5.446, 5.208, 11.569], [5.652, 0.36, 5.564], [0.051, 3.935, 6.285], [4.745, 10.106, 10.07], [9.838, 3.474, 7.68], [4.821, 2.235, 10.042], [8.956, 8.503, 7.698], [7.905, 3.664, 14.258], [10.23, 2.725, 11.658], [6.212, 2.207, 9.096], [4.578, 7.365, 8.079], [5.369, 8.294, 5.811], [9.338, 4.465, 5.331], [4.736, 6.796, 13.95], [8.583, 6.984, 5.42], [2.973, 9.179, 6.552], [0.313, 2.491, 10.159], [1.333, 9.26, 6.509], [5.412, 1.902, 7.726], [4.469, 4.119, 12.141], [9.041, 8.372, 6.076], [5.795, 6.494, 15.132], [1.845, 1.586, 6.408], [4.889, 0.871, 17.49], [5.596, 4.886, 7.452], [3.865, 0.947, 10.506], [6.278, 9.921, 9.465], [3.397, 1.702, 5.998], [3.848, 1.082, 12.147], [3.217, 5.222, 8.191], [0.969, 8.95, 8.066], [6.674, 5.241, 5.191], [6.956, 7.173, 23.209], [0.84, 2.83, 12.8], [10.912, 5.434, 23.583], [1.443, 8.688, 19.004], [8.352, 9.495, 18.259], [10.045, 1.942, 20.041], [2.854, 8.93, 23.63], [5.659, 8.922, 23.579], [3.172, 3.675, 21.806], [0.453, 3.686, 21.619], [3.415, 5.826, 14.109], [4.702, 3.851, 18.04], [2.855, 5.424, 23.624], [8.428, 0.176, 21.818], [6.954, 0.173, 23.206], [8.1, 8.927, 23.636], [10.803, 3.765, 19.403], [0.459, 0.177, 21.622], [7.178, 4.023, 16.819], [10.904, 1.938, 23.573], [3.178, 0.175, 21.815], [6.673, 5.986, 18.244], [5.709, 7.167, 21.621], [8.431, 7.18, 21.825], [6.207, -0.093, 15.94], [5.353, 3.67, 15.21], [2.295, 3.445, 19.144], [5.702, 3.672, 21.613], [2.848, 1.929, 23.625], [3.162, 5.087, 16.494], [5.558, -0.061, 19.345], [9.625, 9.082, 20.013], [0.519, 1.476, 16.545], [0.461, 7.191, 21.63], [4.445, 5.639, 20.047], [8.425, 3.681, 21.813], [4.293, 5.424, 22.096], [8.095, 1.926, 23.624], [9.543, 5.43, 22.109], [1.705, 3.679, 23.203], [3.144, 5.251, 18.599], [5.708, 0.169, 21.618], [2.076, 0.728, 18.4], [5.658, 5.418, 23.575], [5.568, 7.322, 19.355], [2.391, 2.253, 16.266], [10.586, 7.265, 19.428], [9.938, 3.994, 14.218], [5.653, 1.925, 23.572], [1.278, 5.792, 18.793], [6.994, 8.766, 19.616], [1.71, 7.18, 23.213], [1.705, 0.179, 23.207], [9.557, 5.357, 19.958], [4.294, 8.926, 22.101], [8.1, 5.423, 23.634], [9.538, 1.93, 22.099], [1.324, 4.609, 14.725], [10.91, 8.938, 23.594], [4.289, 1.926, 22.095], [4.671, 1.766, 19.845], [10.05, 2.229, 15.079], [7.301, 0.782, 18.776], [0.602, 0.041, 19.545], [10.324, 3.159, 17.648], [6.95, 3.674, 23.201], [3.418, 2.179, 17.978], [9.547, 8.93, 22.113], [3.179, 7.178, 21.818], [5.422, 5.298, 16.665], [7.055, 1.648, 15.8], [9.423, 7.684, 17.848], [8.014, 9.418, 16.268], [6.805, 3.281, 19.284], [7.687, 0.767, 12.925], [4.115, 8.249, 14.329], [9.851, 8.402, 14.897], [8.629, 5.804, 16.904], [1.849, 7.175, 11.447], [3.258, 3.033, 13.841], [9.94, 0.232, 17.939], [5.631, 9.115, 17.578], [2.912, 9.007, 16.894], [9.018, 1.716, 11.797], [4.236, 0.238, 15.374], [1.62, 7.19, 15.69], [6.353, 10.149, 13.919], [4.342, 8.9, 19.959], [4.255, 6.833, 17.804], [3.991, 9.853, 13.161]]}, "run_times": ["melt and quench of 2 cells with the learned potential PET-MAD, 64 runs (162 atoms): 2,187 to 12,971 s each on 4 vCPUs (AMD EPYC, Intel Xeon).", "r²SCAN relaxation, 117 runs (162 atoms): 395 to 4,771 s each on 16 vCPUs (AMD EPYC, Intel Xeon).", "HSE06 single point (162 atoms): 1,364 s on 16 vCPUs (AMD EPYC)."]}